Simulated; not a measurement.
{"fragment": "H", "formula": "H", "covered_by": "SiCl*, 7 in the cell, or 7.0 a nm²", "face": "Rh(111)", "about": "Part of a network of reactions for the thermal atomic layer deposition of Rh on itself. The slab was cut from the crystal at rev-vdW-DF2's lattice (a = 3.811 Å), and is 6.6 Å thick, with its lowest 50% of atoms held. In rev-vdW-DF2's tests of this slab with Cl, CO and an adatom, a finer k-mesh than the energies' moved an energy of adsorption by up to 0.01 eV (0.6%), a wider cell (where the site was the same) by 0.04 eV (2.1%), and more held layers by 0.06 eV (3.0%), where the percentages are of those energies' mean size. The clean slab has no moment in rev-vdW-DF2, but r²SCAN+rVV10 has a magnetic state that is 3 meV an atom lower, which isn't used.", "method": "Plane-wave PAW DFT in our DFT code. rev-vdW-DF2 made the structures and vibrations, from starts that learned potentials proposed, and r²SCAN+rVV10, optB88-vdW and RPBE are single points on those structures. optB88-vdW is close kin to rev-vdW-DF2, so their agreement shows little. RPBE has no dispersion, so it binds large fragments too weakly, to the slab and to each other. A star marks what is adsorbed. Energies are electronic, with no zero-point energy unless they say so. PET-MAD ran with D3 dispersion. The slab is Rh64, with its lowest 32 atoms held, in a cell of 1.01 nm² by 22.5 Å, with a dipole correction. Its k-mesh is 2×2 shifted for structures and 3×3 shifted for energies, which are extrapolated from a Gaussian smearing of 0.2 eV. Each energy had a search for lower electronic states. rev-vdW-DF2's also tested for a magnet, and the other methods have spin only where it found one. In a bond or a structure the slab's atoms are marked (s) and the layer's (l), and z is from the slab's highest atom under the layer alone. Atoms count as bonded within 1.22 times the sum of their covalent radii plus 0.1 Å, and hollows of different stacking aren't told apart. Wavenumbers are with the slab held still, so by the reduced mass the stretch of a bond to one of its atoms is too low, by up to about half where that atom is much the lighter. The layer is held still too, so the stretch of a heavy atom's bond to one of its light atoms can be several times too low. The layer's copies are spectators, and whatever the equation names is added to them. Every structure has that same count, which stay whole on the slab but are arranged anew, and its energy is taken against the layer alone, as its own search arranged it, which needn't be the lowest way. What is added can squeeze the spectators into the rest of a small cell, which can cost more than on a wide face at this coverage. Only a metal atom that is added, bare or in a complex, may bond to spectators, and not if one of its ligands is their like. Any other bond to one counts as another species, and so as another step. Whether such a layer would form, or last at a process's temperature, isn't tested here.", "the_layer_alone_in_rev-vdW-DF2": {"copies_by_their_bonds": {"Si to 3 Rh": 7}}, "known_errors": ["Against 9 binding energies of H, O and small molecules on Ru, Rh and Ir, derived from measurements, the mean absolute error was 0.33 eV (29% of the mean size) in rev-vdW-DF2, 0.49 (43%) in r²SCAN+rVV10, 0.33 (29%) in optB88-vdW and 0.29 (25%) in RPBE. In rev-vdW-DF2, all of them were too strong. RPBE's error is mostly that of NH₃ and two alkanes, which it binds too weakly or not at all. In rev-vdW-DF2, 7 differences between them of over 0.2 eV (0.61 on average) were 25% off, and 100% had the right sign. So rev-vdW-DF2 missed our pass mark (0.2 eV and 25%, with differences under 50% off and 85% right in sign). Trends between faces are barely tested. No measured case had a halogen, a precursor or a large ligand, or was on Mo or a compound.", "That check is of clean faces. Among spectators only two values were checked, water's binding among O on Ru and CO's barrier to burning among O on Rh (with 0.44 of a layer, against the measured 0.5), and the mean absolute error was 0.18 eV (20% of the mean size) in rev-vdW-DF2, 0.33 (37%) in r²SCAN+rVV10, 0.18 (21%) in optB88-vdW and 0.27 (30%) in RPBE. These are too few for a pass.", "A lower arrangement may exist. A fragment that is no step's reactant has seldom had such a start.", "Of 161 random states and tops on covered faces, a search twice as long from another seed found one lower by over 0.1 eV for 29 (18%), by 1.12 eV at most, and only a higher one for 25. It found one for 1 of the 2 that had none.", "In 14 random cases with no spin in the narrower cells, VASP's r²SCAN+rVV10 gave the saddles' heights over their two ends within 0.008 eV of this program's on average (1.0% of their mean size), and 0.04 eV at worst."], "search": "The learned potential PET-MAD relaxed 72 starts, and then 32 changes to the lowest. Some were set aside, as a spectator broke up (10 starts); it bonded to a spectator (2 starts). Another learned potential relaxed the lowest again. DFT relaxed 3 of the proposed structures.", "reaction": "0.5 H2(g) → H*", "its_energy_eV": {"covered": {"rev-vdW-DF2": -0.47, "r²SCAN+rVV10": -0.65, "optB88-vdW": -0.36, "RPBE": -0.23, "range": "0.42 eV, 98% of their mean size (0.29 eV without RPBE)", "signs": "agree"}, "clean": {"rev-vdW-DF2": -0.52, "r²SCAN+rVV10": -0.64, "optB88-vdW": -0.46, "RPBE": -0.37}}, "rise_from_the_clean_face_eV": {"rev-vdW-DF2": 0.05, "r²SCAN+rVV10": -0.02, "optB88-vdW": 0.1, "RPBE": 0.14, "range": "0.16 eV, of values near zero (0.12 eV without RPBE)", "signs": "too near zero to tell"}, "in_rev-vdW-DF2": {"bonded": "H to 3 Rh", "bonded_on_the_clean_face": "H to 3 Rh", "bonds_to_the_slab_Å": {"H1–Rh(s)": [1.82, 1.83, 1.9]}, "bader_charge_e": -0.12, "work_function_eV": {"the_layer_alone": 5.13, "with_it": 5.05}, "wavenumbers_cm-1": "627 739 1216", "to_the_nearest_spectators_Å": ["H1–Si(l) 3.07", "H1–Si(l) 3.08", "H1–Si(l) 4.05"], "structure_Å": "H1 0.00 0.00 0.80; Rh(s) 0.03 -1.50 -0.23; Rh(s) -1.29 0.78 -0.23; Rh(s) 1.36 0.79 -0.27; Si(l) -0.09 -3.00 1.47; Si(l) -2.65 1.43 1.46; Si(l) 3.90 -0.82 1.49"}, "run_times": ["a search for a fragment's layers with the learned potential PET-MAD (86 atoms): 1,353 s on 16 vCPUs (AMD EPYC).", "anneals by molecular dynamics, and relaxations with a learned potential, and not DFT (78 atoms): 137 s on one shared H100.", "relaxations with a learned potential, and not DFT, 2 runs (78 to 79 atoms): 1 s each on one shared H100.", "rev-vdW-DF2 relaxation of a slab in our DFT code, 8 runs (78 to 79 atoms): 43 to 105 s each on 16 vCPUs (AMD EPYC, Intel Xeon).", "rev-vdW-DF2 single point on a slab in our DFT code, with a search for lower electronic states, 4 runs (78 to 79 atoms): 22 to 544 s each on 16 vCPUs (AMD EPYC, Intel Xeon).", "a search for a fragment's poses with the learned potential PET-MAD (65 atoms): 43 s on 16 vCPUs (AMD EPYC).", "a search for a fragment's poses among spectators with the learned potential PET-MAD (79 atoms): 199 s on 16 vCPUs (AMD EPYC).", "r²SCAN+rVV10 single point on a slab in our DFT code, with a search for lower electronic states, 2 runs (78 to 79 atoms): 141 to 194 s each on 16 vCPUs (AMD EPYC).", "optB88-vdW single point on a slab in our DFT code, with a search for lower electronic states, 2 runs (78 to 79 atoms): 57 to 107 s each on 16 vCPUs (AMD EPYC).", "RPBE single point on a slab in our DFT code, with a search for lower electronic states, 2 runs (78 to 79 atoms): 38 to 90 s each on 16 vCPUs (AMD EPYC, Intel Xeon).", "rev-vdW-DF2 force constants of an adsorbate by finite differences in our DFT code (79 atoms): 165 s on 16 vCPUs (Intel Xeon)."]}